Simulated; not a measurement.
{"formula": "ZnSiP2", "space_group": "I-42d", "property": "relaxed structure and ground state", "method": {"name": "MS2", "program": "VASP 6.6.1", "in_general": "The crystal is relaxed with density functional theory in VASP, a plane-wave PAW code, using MS2, a meta-GGA functional, with spin. DFT starts from a learned potential's guess (PET-MAD or PET-OMat) where that lies near the starting structure, and from the starting structure too where the guess goes far. A few collinear magnetic orders are tried wherever a moment survives, and the relaxation keeps the starting symmetry unless such an order lowers it. All this is at 0 K, for perfectly ordered crystals, without zero-point energy, spin–orbit coupling, a Hubbard U or long-range dispersion forces. VASP gives the energies, forces and stresses, and our own optimiser moves the atoms and the cell, with the stress corrected for the finite cutoff. In our tests, runs on one structure settled in states up to 0.17 eV per atom apart, and volumes were up to 8% too small."}, "values": {"volume_Å3_per_atom": 18.79, "density_g_per_cm3": 3.43, "formation_energy_eV_per_atom": -0.32, "band_gap_eV": 1.62, "least_direct_gap_eV": 1.62, "magnetic_order": "none"}, "structure": {"cell": {"a": 5.367, "c": 10.437}, "sites": [["Zn", "4a", 0, 0, 0], ["Si", "4b", 0, 0, 0.5], ["P", "8d", 0.268, 0.25, 0.125]], "relaxed_in": "MS2", "starting_structure": "a calculated one from the Open Quantum Materials Database", "before_relaxation": {"space_group": "I-42d", "cell": {"a": 5.412, "c": 10.493}, "sites": [["Zn", "4a", 0, 0, 0], ["Si", "4b", 0, 0, 0.5], ["P", "8d", 0.2675, 0.25, 0.125]]}}, "notes_on_the_results": {"notes": ["Relaxed ZnSiP₂: space group I-42d, 8 atoms in the primitive cell, 18.79 Å³ per atom, 3.43 g/cm³", "Neighbours: Zn has 4 P at 2.36 Å [ZnP₄ tetrahedron]. Si has 4 P at 2.25 Å [SiP₄ tetrahedron]. P has 2 Si at 2.25 Å and 2 Zn at 2.36 Å. The shortest Zn–Zn distance is 3.74 Å, Zn–Si 3.74 Å and Si–Si 3.74 Å.", "Formation energy: −0.320 eV per atom, from hcp Zn (space group P6_3/mmc), Si (space group Fd-3m) and black P (space group Cmce; measured enthalpies usually start from red P or else from white P, which lies higher).", "Magnetism: no moments survive from a start with parallel spins.", "Band gap (MS2): 1.62 eV, direct, at Γ."]}, "run_times": {"this_calculation": ["VASP, MS2 single point, 2 runs (8 atoms): 1.7 min (147 k-points) and 2.6 min (32 k-points, spin-polarised, light settings) on 4 vCPUs (AMD EPYC).", "The learned potential PET-OMat, finite-difference Hessian to precondition DFT's relaxation (8 atoms): 11 s on 4 vCPUs (AMD EPYC).", "VASP, MS2 relaxation (8 atoms, 32 k-points, 3 steps): 3.7 min on 16 vCPUs (AMD EPYC).", "VASP, MS2 single point with band energies (8 atoms, 75 k-points, bands at 72 k-points): 2.7 min on 16 vCPUs (AMD EPYC).", "Together these used 2.0 vCPU-hours."]}}